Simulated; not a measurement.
{"formula": "Mg3Rh2Pt", "space_group": "P-3m1", "property": "relaxed structure and formation energy", "method": {"name": "r²SCAN", "program": "our DFT code", "known_error": "On alloys and other crystals with few anions or none in our tests, it missed measured formation enthalpies by 0.05 eV per atom and volumes by 1.5% on average. Its competing phases and elements may have used any of our builds. Put on one zero, their energies agreed within 0.13 meV per atom in nine of ten, but about one magnetic run in fifty ended in another state."}, "notes": ["A learned potential took the relaxation's first steps, and DFT finished it. No distortion of lower symmetry was looked for, except any that an order of spins or orbitals brings, so the crystal may be unstable against one.", "The values with spin–orbit coupling rest on a further run, with no atom moved. All the others leave it out. In our tests on six compounds, our DFT code and VASP differed by 0.01 eV per atom on average in the coupling's effect on the formation energy.", "The hull is built from a list of measured and predicted phases of these elements, in the same method. Most of those were relaxed by a learned potential and then loosely by DFT, which in a few left the potential's cell as it was.", "In our tests the cohesive energies of 22 transition metals missed by 0.4 eV per atom on average, and a compound carries its elements' errors in proportion.", "The states at the Fermi level are averaged over about 0.1 eV.", "A label such as Mg1 counts that element's sites, in the structure's order.", "The formation energy is relative to hcp Mg, fcc Rh and fcc Pt."], "caution": "Some of these results are doubtful; see the notes after them.", "structure": {"cell": {"a": 4.384, "c": 10.741}, "sites": [["Mg", "2c", 0, 0, 0.2478], ["Mg", "2d", "1/3", "2/3", 0.0811], ["Mg", "2d", "1/3", "2/3", 0.5832], ["Rh", "1a", 0, 0, 0], ["Rh", "1b", 0, 0, 0.5], ["Rh", "2d", "1/3", "2/3", 0.8324], ["Pt", "2d", "1/3", "2/3", 0.3332]], "relaxed_in": "r²SCAN", "before_relaxation": {"source": "a guess, made by putting other elements into another crystal's structure, and relaxing or resizing it with learned potentials", "space_group": "P-3m1", "cell": {"a": 4.383, "c": 10.73}, "sites": [["Mg", "2c", 0, 0, 0.2475], ["Mg", "2d", "1/3", "2/3", 0.0815], ["Mg", "2d", "1/3", "2/3", 0.5838], ["Rh", "1a", 0, 0, 0], ["Rh", "1b", 0, 0, 0.5], ["Rh", "2d", "1/3", "2/3", 0.8332], ["Pt", "2d", "1/3", "2/3", 0.3341]]}}, "values": {"formation_energy_eV_per_atom": -0.649, "energy_above_hull_meV_per_atom": 0, "cohesive_energy_eV_per_atom": 4.26, "band_gap_eV": 0.0, "states_at_fermi_level_per_eV_per_atom": 0.38, "unenhanced_sommerfeld_coefficient_mJ_per_K2_per_mol_of_atoms": 0.9, "density_g_per_cm3": 8.8, "volume_Å3_per_atom": 14.9, "magnetic_order": "none", "formation_energy_with_spin_orbit_eV_per_atom": -0.633, "band_gap_with_spin_orbit_eV": 0.0, "states_at_fermi_level_with_spin_orbit_per_eV_per_atom": 0.38, "dimensions_of_bonding": 3, "is_polar": false, "nearest_neighbours_Å": {"Mg–Rh": 2.66, "Mg–Pt": 2.69}, "neighbours": {"Mg1": "5 Rh (1 at 2.66, 3 at 2.67 and 1 at 2.71 Å), 3 Pt at 2.69 Å and 6 Mg (3 at 3.10 and 3 at 3.11 Å)", "Mg2": "7 Rh (1 at 2.67, 3 at 2.68 and 3 at 2.70 Å), 1 Pt at 2.71 Å and 6 Mg (3 at 3.07 and 3 at 3.10 Å)", "Mg3": "4 Rh at 2.68 Å, 4 Pt at 2.69 Å and 6 Mg (3 at 3.10 and 3 at 3.11 Å)", "Rh1": "8 Mg (2 at 2.66 and 6 at 2.68 Å) and 6 Rh at 3.11 Å", "Rh2": "8 Mg (6 at 2.68 and 2 at 2.71 Å) and 6 Pt at 3.10 Å", "Rh3": "8 Mg (4 at 2.67, 1 at 2.68 and 3 at 2.70 Å), 3 Pt at 3.09 Å and 3 Rh at 3.11 Å", "Pt": "8 Mg (7 at 2.69 and 1 at 2.71 Å) and 6 Rh (3 at 3.09 and 3 at 3.10 Å)"}, "lowest_mixture_of_other_formulas": [{"formula": "Mg6Rh5Pt", "space_group": "Immm", "share_of_atoms": 0.5, "formation_energy_eV_per_atom": -0.557, "structure_is_from": "Alexandria"}, {"formula": "Mg2RhPt", "space_group": "Fm-3m", "share_of_atoms": 0.5, "formation_energy_eV_per_atom": -0.736, "structure_is_from": "the Materials Project"}], "energy_above_that_mixture_meV_per_atom": -2}, "notes_on_the_results": {"notes": ["Learned potentials relaxed some other structures of this formula and put them higher, and DFT didn't calculate them, so one may still be lower. The nearest is in space group Cmmm, and is estimated to lie about 10 meV per atom higher.", "The relaxed crystal is itself among the listed phases, one built by analogy with a form of Rh₂PtZn₃.", "No lower state came from starting with parallel spins."]}, "run_times": {"relaxation_and_ground_state": ["The learned potential PET-MAD, first guess at the structure, which DFT may not use (12 atoms): 17 s on 4 vCPUs (AMD EPYC).", "Our DFT code, r²SCAN single point, 5 runs (12 atoms): from 8 s (243 k-points, light settings) to 27 s (605 k-points) on 4 vCPUs (Intel Xeon), summing to 99 s.", "Our DFT code, r²SCAN relaxation, 2 runs (12 atoms, 4 steps): 7 s (243 k-points) and 9 s (605 k-points) on 16 vCPUs.", "Our DFT code, r²SCAN single point with band energies (12 atoms, 243 k-points, bands at 139 k-points): 9 s on 16 vCPUs (AMD EPYC).", "Our DFT code, r²SCAN single point with density of states (12 atoms, 144 k-points, 1,152-point k-mesh for the density of states): 9 s on 16 vCPUs (AMD EPYC).", "Our DFT code, r²SCAN+SOC single point with density of states (12 atoms, 144 k-points, 1,152-point k-mesh for the density of states): 17 s on 16 vCPUs (AMD EPYC).", "Together these used 21 vCPU-minutes."]}}